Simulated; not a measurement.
{"material": "amorphous SiO₂/largely crystalline HfO₂ with an oxide layer of 50% Ta and 50% W, at 3.6×10¹⁴ cations/cm²", "family": "thinner and thicker dipole layers between amorphous silica and largely crystalline hafnia", "design": {"dopant": "W", "codopant": "Ta", "share": 50, "cations": 4}, "added_cations_1e14_per_cm2": {"Ta": 1.81, "W": 1.81}, "method": "Learned potentials made this structure. NEP89 quenched the two films, and PET-MAD relaxed them, and then, with every mass set to 25 u, melted the middle of the stack at 5000 K, held it at 3200 K for 4.5 ps, cooled it to 1400 K in 9 ps and then to 100 K, and relaxed it. r²SCAN at 500 eV (PAW, Γ point, dipole correction) then relaxed it for up to 12 steps, towards 0.12 eV/Å. Atoms tagged 0 stayed where the potentials put them, and those tagged 2 moved as one body. The undoped stacks' and crystalline oxides' values were calculated beforehand in the DFT code, with the same PAW files. A threshold shift is the vacuum step of a blank, which is the same stack with a layer of HfO₂, less this stack's. The blank's layer has as many cations as this one. What HSE06 adds to the blank is taken from a blank with eight. No cell was tested for whether bonds still join the silica to the hafnia.", "check_against_measurements": "At this dose the method failed its check. With La, Al and Y, mean shifts from the blank were 0.165 V off, where predicting no shift gives 0.166, though the three came out in the measured order. From the stack with no layer, which wasn't the check's zero, they were 0.05 V off. The measured values were interpolated or scaled from other doses, and the other elements and quantities are unchecked at this one. Measured with Ta alone, in other stacks: about +0.1 V from a cap of unknown dose (Sato et al., VLSI Symposium 2008). No measured shift was compared for W.", "limits": "There is no silicon channel, gate metal or fixed charge, and the layer was put at the interface by hand. The potentials have no explicit long-range electrostatics. PET-MAD's energies favour large dipoles more than r²SCAN's do, so it probably exaggerates differences between layers. The slab's free faces can set its gap. The melt's height is fixed by an assumed volume for each oxide, which the added thickness mostly repeats.", "note": "This is one small glass. Its step scatters from glass to glass by 0.6 to 1.2 V, depending on the layer, so only the mean of many is a prediction. A state's shares are as the DFT code divides it among the atoms, and another division would give other shares.", "zero_of_the_shifts": "The blank only adds HfO₂ to HfO₂, which should shift nothing, yet its vacuum step lies 0.21 ± 0.05 V from that of the stack with no layer, for an unknown cause. So the zero of these shifts is unsure by about that much, and those from the blank were mostly more negative than the measured ones. This layer's mean shift is negative from the blank and positive from the stack with no layer, so the calculation doesn't show which way it moves a threshold.", "threshold_shift_of_all_cells_V": {"mean": -0.165, "standard_error": 0.078, "cells": 126, "mean_from_the_stack_with_no_layer": 0.047}, "r2SCAN": {"vacuum_step_hafnia_less_silica_eV": -0.782, "slab_gap_eV": 2.714, "highest_filled_state_shares": {"O": 0.94, "Si": 0.0, "Hf": 0.05, "Ta": 0.0, "W": 0.0}, "lowest_empty_state_shares": {"O": 0.39, "Si": 0.04, "Hf": 0.0, "Ta": 0.02, "W": 0.55}, "threshold_shift_V": -1.056, "largest_force_left_eV_per_angstrom": 0.064, "dopants": {"Ta": {"effective_coordination_number": 4.47, "oxygen_bond_angstrom": 1.915, "share_of_its_oxygens_on_Si": 0.1, "share_of_its_oxygens_on_Hf": 0.8}, "W": {"effective_coordination_number": 4.19, "oxygen_bond_angstrom": 1.807, "share_of_its_oxygens_on_Si": 0.33, "share_of_its_oxygens_on_Hf": 0.22}}, "Si_O_Si_bridges": 43, "oxygens_on_one_Si": 10, "O_O_bonds": 0}, "structure_from_the_learned_potentials": {"cell_angstrom": [10.5, 10.5, 28.0], "elements": "O Si Si O O Si Si O O Si O O O O O O Si Si O O O O O Si O O O O O Si O O Si Si Si O O O O O Si O Si O O Si O Si O O O O O O Si Si Si O Si O Si O O O O O Si Si Si O O O O O O O Hf O O Hf Hf O Hf O Hf O O Hf O O O Hf O O Hf O Hf O O Hf O O O O Hf O O O Hf Hf O O O Hf O Hf O Hf O O O Hf O Hf O Hf O O O Hf O O Hf O O Hf O Hf O O O Hf O O O O O Ta O O O O O Ta O O O W W", "tags": "011101101001001000001100111100000101100011010011010001100011010011011000122121121211212112122221111211222212211222212111211221121211122122112122111111111111111", "positions_angstrom": [[3.617, 1.126, 7.158], [7.235, 10.401, 12.809], [9.954, 8.301, 14.653], [7.605, 0.796, 9.653], [2.63, 7.328, 5.331], [9.633, 2.994, 10.913], [2.728, 1.119, 11.174], [6.095, 4.151, 5.568], [8.85, 8.713, 15.744], [1.507, 3.139, 5.954], [9.418, 0.23, 5.785], [1.826, 8.478, 9.585], [2.141, 4.634, 5.715], [0.182, 6.115, 5.777], [5.903, 2.788, 9.946], [10.441, 2.784, 5.621], [6.279, 2.517, 5.758], [1.749, 6.162, 6.107], [7.219, 9.412, 6.636], [8.988, 1.961, 7.708], [3.674, 0.029, 11.987], [8.764, 0.421, 13.018], [2.459, 2.173, 5.057], [8.832, 9.543, 6.737], [8.062, 2.879, 11.287], [4.346, 8.644, 10.574], [8.546, 6.789, 10.83], [2.094, 8.287, 12.09], [9.32, 8.074, 6.341], [2.61, 7.685, 8.426], [4.846, 8.746, 6.098], [6.202, 2.205, 7.357], [6.778, 5.261, 6.558], [8.768, 8.11, 11.78], [9.443, 6.507, 6.713], [10.004, 1.689, 9.967], [6.873, 2.258, 15.725], [1.699, 2.822, 7.549], [9.465, 6.393, 8.344], [7.808, 2.2, 5.306], [0.998, 8.074, 10.896], [5.623, 6.42, 10.771], [3.26, 8.761, 5.874], [0.588, 6.528, 10.605], [5.09, 1.649, 5.042], [9.194, 1.832, 6.083], [2.916, 1.456, 9.604], [3.595, 8.919, 11.974], [9.324, 9.931, 8.236], [9.764, 4.402, 10.115], [3.969, 6.852, 8.74], [2.619, 8.9, 7.352], [6.53, 4.688, 8.058], [7.422, 9.016, 11.883], [6.968, 1.849, 10.712], [3.077, 2.262, 8.185], [6.088, 8.315, 7.004], [6.265, 6.781, 6.514], [9.691, 6.003, 9.924], [2.972, 2.548, 11.919], [3.602, 1.123, 5.527], [6.369, 0.971, 11.911], [8.343, 5.433, 6.214], [1.749, 6.509, 7.714], [9.228, 7.8, 13.291], [10.099, 8.87, 11.149], [5.746, 3.326, 8.435], [9.038, 0.905, 8.915], [5.083, 7.543, 9.686], [5.972, 8.356, 8.637], [3.092, 10.142, 5.024], [4.138, 3.494, 8.285], [4.234, 9.394, 18.817], [0.298, 7.923, 20.952], [0.346, 9.674, 22.907], [1.618, 1.731, 14.263], [1.712, 9.672, 21.432], [1.459, 8.604, 16.967], [4.182, 2.671, 19.259], [6.961, 2.665, 21.451], [5.211, 0.743, 18.837], [5.55, 0.92, 20.962], [5.351, 0.91, 15.422], [1.467, 2.77, 19.282], [9.553, 4.416, 22.543], [6.677, 6.224, 19.416], [8.405, 9.67, 22.972], [0.62, 7.988, 18.678], [4.325, 6.357, 18.764], [8.072, 4.415, 21.164], [9.243, 5.759, 19.453], [6.961, 6.166, 21.45], [3.148, 9.67, 22.967], [8.407, 6.17, 22.972], [1.712, 2.671, 21.43], [9.599, 2.98, 18.283], [1.928, 10.168, 15.88], [1.477, 6.232, 19.271], [6.404, 10.236, 14.161], [6.964, 9.667, 21.446], [6.342, 0.243, 17.141], [0.344, 6.929, 14.959], [5.591, 2.666, 22.923], [5.545, 4.415, 20.964], [1.711, 6.172, 21.432], [2.827, 7.923, 21.148], [9.157, 8.177, 18.364], [8.075, 7.917, 21.159], [9.551, 7.918, 22.542], [0.24, 4.613, 18.834], [6.773, 9.623, 19.339], [5.547, 7.911, 20.964], [8.406, 2.665, 22.976], [9.553, 0.919, 22.541], [5.592, 6.164, 22.923], [7.783, 2.488, 17.42], [0.295, 4.421, 20.951], [8.131, 6.279, 17.988], [4.202, 4.187, 17.196], [3.673, 10.144, 15.122], [0.348, 2.672, 22.908], [2.933, 2.791, 17.696], [9.724, 4.167, 15.027], [4.294, 4.42, 22.545], [5.59, 9.668, 22.914], [0.2, 1.148, 18.757], [1.383, 4.211, 16.989], [2.829, 0.92, 21.146], [0.464, 9.641, 14.424], [4.294, 7.919, 22.545], [1.113, 9.818, 19.319], [4.079, 1.241, 17.156], [0.16, 0.946, 13.024], [2.825, 4.424, 21.148], [0.347, 6.17, 22.909], [5.362, 4.464, 18.739], [0.3, 0.925, 20.95], [4.295, 0.918, 22.543], [8.985, 0.613, 17.784], [10.035, 5.835, 17.138], [8.078, 0.918, 21.156], [7.9, 9.44, 17.39], [3.148, 2.671, 22.959], [3.148, 6.173, 22.964], [4.244, 2.519, 14.623], [1.408, 1.184, 17.15], [4.449, 7.92, 13.006], [5.336, 7.881, 18.937], [10.476, 2.806, 12.272], [6.67, 2.396, 19.076], [6.518, 5.968, 13.499], [1.885, 4.626, 14.438], [4.028, 4.897, 12.893], [2.827, 3.118, 13.706], [1.287, 0.48, 11.516], [6.589, 7.775, 17.428], [7.163, 4.504, 17.558], [5.13, 6.238, 12.576], [0.484, 5.156, 15.592]]}, "structure_after_r2SCAN": {"cell_angstrom": [10.5, 10.5, 28.0], "elements": "O Si Si O O Si Si O O Si O O O O O O Si Si O O O O O Si O O O O O Si O O Si Si Si O O O O O Si O Si O O Si O Si O O O O O O Si Si Si O Si O Si O O O O O Si Si Si O O O O O O O Hf O O Hf Hf O Hf O Hf O O Hf O O O Hf O O Hf O Hf O O Hf O O O O Hf O O O Hf Hf O O O Hf O Hf O Hf O O O Hf O Hf O Hf O O O Hf O O Hf O O Hf O Hf O O O Hf O O O O O Ta O O O O O Ta O O O W W", "tags": "011101101001001000001100111100000101100011010011010001100011010011011000122121121211212112122221111211222212211222212111211221121211122122112122111111111111111", "positions_angstrom": [[3.617, 1.126, 7.158], [7.336, 10.461, 12.851], [10.107, 8.396, 14.638], [7.633, 0.8, 9.678], [2.63, 7.328, 5.331], [9.668, 3.028, 10.885], [2.781, 1.176, 11.186], [6.095, 4.151, 5.568], [9.001, 8.796, 15.729], [1.507, 3.139, 5.954], [9.418, 0.23, 5.785], [1.844, 8.501, 9.574], [2.141, 4.634, 5.715], [0.182, 6.115, 5.777], [5.919, 2.781, 9.941], [10.441, 2.784, 5.621], [6.279, 2.517, 5.758], [1.749, 6.162, 6.107], [7.219, 9.412, 6.636], [8.988, 1.961, 7.708], [3.727, 0.066, 11.968], [8.86, 0.502, 13.013], [2.459, 2.173, 5.057], [8.832, 9.543, 6.737], [8.098, 2.922, 11.249], [4.339, 8.65, 10.562], [8.598, 6.837, 10.852], [2.126, 8.325, 12.081], [9.32, 8.074, 6.341], [2.61, 7.685, 8.426], [4.846, 8.746, 6.098], [6.202, 2.205, 7.357], [6.778, 5.261, 6.558], [8.843, 8.169, 11.788], [9.443, 6.507, 6.713], [10.033, 1.707, 9.954], [7.022, 2.402, 15.662], [1.699, 2.822, 7.549], [9.465, 6.393, 8.344], [7.808, 2.2, 5.306], [1.029, 8.106, 10.89], [5.694, 6.469, 10.763], [3.26, 8.761, 5.874], [0.622, 6.556, 10.602], [5.09, 1.649, 5.042], [9.194, 1.832, 6.083], [2.927, 1.468, 9.603], [3.628, 8.958, 11.976], [9.324, 9.931, 8.236], [9.798, 4.435, 10.087], [3.969, 6.852, 8.74], [2.619, 8.9, 7.352], [6.53, 4.688, 8.058], [7.498, 9.067, 11.935], [7.0, 1.87, 10.724], [3.077, 2.262, 8.185], [6.088, 8.315, 7.004], [6.265, 6.781, 6.514], [9.718, 6.036, 9.929], [3.07, 2.611, 11.899], [3.602, 1.123, 5.527], [6.44, 1.018, 11.962], [8.343, 5.433, 6.214], [1.749, 6.509, 7.714], [9.376, 7.882, 13.279], [10.14, 8.924, 11.094], [5.746, 3.326, 8.435], [9.055, 0.908, 8.922], [5.082, 7.552, 9.685], [5.972, 8.356, 8.637], [3.092, 10.142, 5.024], [4.138, 3.494, 8.285], [4.375, 9.537, 18.792], [0.409, 8.053, 20.93], [0.458, 9.804, 22.884], [1.732, 1.854, 14.269], [1.824, 9.803, 21.41], [1.568, 8.73, 16.953], [4.291, 2.808, 19.261], [7.073, 2.796, 21.428], [5.348, 0.879, 18.836], [5.661, 1.051, 20.94], [5.503, 1.05, 15.436], [1.58, 2.896, 19.256], [9.664, 4.547, 22.52], [6.801, 6.359, 19.381], [8.516, 9.8, 22.95], [0.728, 8.111, 18.676], [4.441, 6.491, 18.762], [8.184, 4.546, 21.141], [9.357, 5.879, 19.412], [7.073, 6.297, 21.428], [3.259, 9.801, 22.944], [8.518, 6.3, 22.95], [1.824, 2.802, 21.407], [9.723, 3.096, 18.23], [2.062, 10.279, 15.864], [1.581, 6.354, 19.242], [6.558, 10.301, 14.232], [7.076, 9.798, 21.423], [6.531, 0.452, 17.156], [0.517, 7.04, 14.937], [5.703, 2.796, 22.9], [5.657, 4.546, 20.942], [1.822, 6.303, 21.409], [2.939, 8.053, 21.126], [9.273, 8.3, 18.339], [8.187, 8.048, 21.136], [9.663, 8.049, 22.52], [0.353, 4.729, 18.815], [6.904, 9.742, 19.311], [5.658, 8.042, 20.941], [8.517, 2.796, 22.953], [9.665, 1.049, 22.518], [5.703, 6.294, 22.9], [7.904, 2.575, 17.393], [0.407, 4.551, 20.928], [8.246, 6.387, 17.948], [4.345, 4.315, 17.185], [3.814, 10.265, 15.134], [0.46, 2.802, 22.885], [3.076, 2.917, 17.692], [9.902, 4.269, 14.974], [4.406, 4.55, 22.522], [5.702, 9.798, 22.891], [0.334, 1.27, 18.732], [1.527, 4.339, 16.977], [2.941, 1.05, 21.124], [0.59, 9.746, 14.409], [4.406, 8.049, 22.522], [1.231, 9.94, 19.3], [4.248, 1.389, 17.144], [0.241, 1.07, 13.066], [2.937, 4.555, 21.126], [0.459, 6.3, 22.886], [5.503, 4.591, 18.724], [0.412, 1.056, 20.928], [4.407, 1.049, 22.52], [9.14, 0.719, 17.744], [10.132, 5.931, 17.084], [8.19, 1.048, 21.133], [8.034, 9.553, 17.365], [3.26, 2.801, 22.936], [3.26, 6.303, 22.941], [4.366, 2.624, 14.605], [1.568, 1.285, 17.143], [4.506, 7.988, 13.012], [5.46, 8.007, 18.912], [10.525, 2.886, 12.237], [6.795, 2.538, 19.065], [6.647, 6.109, 13.503], [2.049, 4.741, 14.423], [4.171, 4.975, 12.858], [2.954, 3.22, 13.685], [1.337, 0.56, 11.561], [6.71, 7.908, 17.391], [7.283, 4.606, 17.542], [5.25, 6.338, 12.581], [0.638, 5.266, 15.577]]}, "run_times": ["melt and quench of 2 cells with the learned potential PET-MAD, 64 runs (159 atoms): 2,509 to 5,052 s each on 4 vCPUs (AMD EPYC, Intel Xeon).", "r²SCAN relaxation, 128 runs (159 atoms): 104 to 680 s each on 16 vCPUs (AMD EPYC, Intel Xeon).", "HSE06 single point, 4 runs (159 atoms): 399 to 726 s each on 16 vCPUs (AMD EPYC)."]}